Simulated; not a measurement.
{"material": "amorphous SiO₂/largely crystalline HfO₂ with an oxide layer of 75% Ag and 25% B", "family": "dipole layers between amorphous silica and largely crystalline hafnia", "design": {"dopant": "B", "codopant": "Ag", "share": 75}, "added_cations_1e14_per_cm2": {"Ag": 5.44, "B": 1.81}, "method": "Learned potentials made this structure. NEP89 quenched the two films, and PET-MAD relaxed them, and then, with every mass set to 25 u, melted the middle of the stack at 5000 K, held it at 3200 K for 4.5 ps, cooled it to 1400 K in 9 ps and then to 100 K, and relaxed it. r²SCAN at 500 eV (PAW, Γ point, dipole correction) then relaxed it for up to 12 steps, towards 0.12 eV/Å. Atoms tagged 0 stayed where the potentials put them, and those tagged 2 moved as one body. The undoped stacks' and crystalline oxides' values were calculated beforehand in the DFT code, with the same PAW files. A threshold shift is the vacuum step of a blank, which is the same stack with a layer of HfO₂, less this stack's.", "check_against_measurements": "This method missed its check: for six elements, differences between mean shifts were 0.32 V off, where 0.25 was allowed and predicting no change gives 0.44. That supports a large change's direction, and not its size. The other quantities are unchecked. No measured shift was compared for Ag. No measured shift was compared for B.", "limits": "There is no silicon channel, gate metal or fixed charge, and the layer was put at the interface by hand. The potentials have no explicit long-range electrostatics. PET-MAD's energies favour large dipoles more than r²SCAN's do, so it probably exaggerates differences between layers. The slab's free faces can set its gap. The melt's height is fixed by an assumed volume for each oxide, which the added thickness mostly repeats.", "note": "This is one small glass. Its step scatters from glass to glass by 0.6 to 1.2 V, depending on the layer, so only the mean of many is a prediction. A state's shares are as the DFT code divides it among the atoms, and another division would give other shares.", "zero_of_the_shifts": "The blank only adds HfO₂ to HfO₂, which should shift nothing, yet its vacuum step lies 0.26 ± 0.05 V from that of the stack with no layer, for an unknown cause. So the zero of these shifts is unsure by about that much, and those from the blank were mostly more negative than the measured ones.", "threshold_shift_of_all_cells_V": {"mean": -0.777, "standard_error": 0.094, "cells": 124, "mean_from_the_stack_with_no_layer": -0.51}, "r2SCAN": {"vacuum_step_hafnia_less_silica_eV": -0.817, "slab_gap_eV": 2.07, "highest_filled_state_shares": {"O": 0.28, "Si": 0.03, "Hf": 0.01, "Ag": 0.68, "B": 0.0}, "lowest_empty_state_shares": {"O": 0.37, "Si": 0.02, "Hf": 0.03, "Ag": 0.58, "B": 0.0}, "threshold_shift_V": -0.598, "largest_force_left_eV_per_angstrom": 0.391, "dopants": {"Ag": {"effective_coordination_number": 2.83, "oxygen_bond_angstrom": 2.271, "share_of_its_oxygens_on_Si": 0.53, "share_of_its_oxygens_on_Hf": 0.73}, "B": {"effective_coordination_number": 3.0, "oxygen_bond_angstrom": 1.364, "share_of_its_oxygens_on_Si": 0.6, "share_of_its_oxygens_on_Hf": 0.2}}, "Si_O_Si_bridges": 37, "oxygens_on_one_Si": 21, "O_O_bonds": 0}, "structure_from_the_learned_potentials": {"cell_angstrom": [10.5, 10.5, 28.0], "elements": "O O O O O Si Si O Si Si Si O Si Si O O O Si O Si Si O O Si Si Si O O O O O Si O O O O O O O O Si O O O Si O O O O O O O O Si O O O Si Si O Si Si Si O Si O Si O O O O O Hf O O O Hf O Hf O O O O O O O Hf O O O Hf Hf O O O O Hf O O O O O O Hf Hf O Hf O Hf O O Hf O O Hf Hf O O Hf O Hf O Hf O Hf O Hf O O Hf O Hf O O Hf O O O O O O O Hf Hf O O Ag Ag O Ag O O Ag Ag B Ag O B", "tags": "10101100000011110010110100110001001100111010000101011100101101001011011021122222121211221221222121211111111222211122211221121112221212122121121111111111111111", "positions_angstrom": [[1.659, 8.894, 11.193], [6.463, 9.793, 5.028], [6.337, 7.793, 12.291], [7.145, 3.904, 5.408], [8.413, 4.48, 14.52], [9.448, 0.816, 8.839], [5.062, 9.721, 5.866], [4.737, 3.018, 5.952], [2.286, 0.317, 5.945], [1.471, 7.931, 7.214], [6.609, 5.971, 8.301], [3.157, 4.156, 7.682], [0.898, 5.251, 13.773], [9.376, 8.602, 15.611], [1.428, 8.281, 8.808], [8.437, 1.797, 17.065], [5.326, 6.929, 7.926], [5.747, 4.28, 6.143], [4.139, 2.532, 19.252], [3.699, 2.698, 7.141], [1.407, 9.63, 9.757], [2.401, 2.871, 9.78], [3.79, 0.089, 5.309], [8.892, 1.114, 15.679], [8.681, 3.822, 5.976], [6.807, 9.943, 8.295], [10.406, 10.263, 9.635], [8.453, 2.858, 12.808], [4.597, 8.189, 5.756], [6.177, 4.528, 7.694], [0.676, 4.201, 8.32], [5.033, 0.978, 12.244], [8.748, 3.639, 7.596], [8.982, 10.395, 5.088], [10.406, 4.078, 13.217], [6.956, 5.989, 9.882], [1.889, 9.407, 6.657], [8.011, 6.479, 7.58], [9.751, 2.244, 9.542], [7.82, 0.612, 8.87], [2.181, 4.297, 9.0], [4.516, 2.015, 8.36], [7.864, 1.238, 14.436], [9.978, 0.842, 7.305], [9.97, 1.032, 5.689], [5.452, 10.163, 7.405], [8.366, 7.775, 5.266], [0.117, 8.98, 14.624], [2.732, 6.909, 6.962], [2.597, 0.255, 9.518], [0.962, 0.732, 5.081], [5.256, 9.967, 11.767], [4.393, 1.732, 10.959], [3.481, 1.659, 9.644], [9.45, 2.54, 5.329], [2.49, 1.681, 6.819], [4.35, 7.761, 10.561], [7.912, 9.303, 5.607], [5.664, 8.582, 11.015], [6.471, 9.041, 9.631], [9.066, 6.73, 6.32], [8.506, 6.104, 10.305], [4.341, 6.862, 6.617], [4.889, 5.607, 5.712], [5.211, 2.774, 18.017], [9.337, 5.275, 5.638], [9.752, 3.69, 8.856], [4.011, 0.945, 13.496], [0.046, 7.358, 6.65], [2.418, 5.567, 9.953], [9.241, 4.741, 9.998], [7.828, 9.237, 7.24], [9.555, 9.372, 21.432], [4.391, 4.019, 17.276], [7.491, 5.792, 17.479], [0.168, 0.623, 21.153], [6.887, 7.622, 22.523], [5.735, 2.372, 22.962], [4.296, 2.371, 21.443], [2.927, 9.364, 22.905], [3.208, 6.871, 16.794], [0.483, 5.873, 22.968], [9.561, 4.311, 17.231], [5.736, 5.876, 22.962], [5.234, 8.993, 15.629], [9.312, 2.5, 19.278], [6.887, 4.123, 22.528], [2.926, 5.867, 22.916], [4.295, 9.16, 19.065], [0.169, 4.121, 21.156], [9.552, 2.373, 21.435], [3.145, 7.451, 18.77], [2.89, 0.621, 20.958], [5.416, 4.121, 21.147], [2.927, 2.363, 22.921], [9.385, 5.947, 19.402], [9.554, 5.873, 21.431], [1.56, 2.474, 19.026], [0.484, 2.37, 22.972], [2.337, 4.616, 14.304], [4.108, 5.786, 19.346], [1.825, 3.979, 17.008], [5.079, 5.901, 14.868], [3.541, 5.172, 15.858], [5.337, 7.682, 14.085], [0.207, 5.974, 15.034], [5.1, 10.086, 17.304], [5.417, 7.619, 21.137], [4.298, 5.869, 21.442], [2.893, 7.609, 20.957], [8.174, 2.376, 22.9], [10.495, 7.532, 18.814], [5.373, 1.529, 17.03], [8.824, 10.032, 16.142], [1.635, 7.618, 22.542], [1.634, 4.118, 22.548], [8.143, 4.122, 20.944], [8.239, 7.603, 15.012], [2.642, 7.089, 11.321], [8.143, 0.627, 20.943], [6.884, 0.623, 22.526], [1.576, 8.845, 18.893], [1.972, 0.406, 18.904], [8.174, 9.373, 22.893], [2.724, 4.181, 18.817], [6.887, 10.027, 18.272], [8.201, 4.351, 18.758], [2.891, 4.11, 20.964], [0.484, 9.37, 22.97], [4.3, 9.369, 21.434], [3.584, 7.633, 13.184], [1.636, 0.619, 22.544], [9.431, 9.253, 19.354], [0.171, 7.623, 21.148], [8.821, 5.793, 15.93], [5.736, 9.372, 22.956], [8.175, 5.876, 22.895], [0.175, 0.618, 18.028], [8.145, 7.62, 20.941], [3.049, 0.221, 17.295], [1.536, 6.136, 18.887], [5.414, 0.623, 21.141], [8.586, 0.508, 18.703], [0.195, 2.68, 17.44], [1.282, 6.244, 12.565], [9.865, 7.674, 16.914], [9.957, 8.146, 12.694], [2.574, 9.833, 13.121], [10.389, 1.769, 15.513], [1.604, 0.181, 15.6], [9.153, 7.349, 10.876], [6.588, 3.241, 18.644], [1.947, 7.853, 15.233], [2.939, 2.638, 13.938], [9.102, 3.813, 13.554], [7.07, 7.679, 18.718], [6.426, 1.708, 12.604], [7.565, 1.948, 13.298]]}, "structure_after_r2SCAN": {"cell_angstrom": [10.5, 10.5, 28.0], "elements": "O O O O O Si Si O Si Si Si O Si Si O O O Si O Si Si O O Si Si Si O O O O O Si O O O O O O O O Si O O O Si O O O O O O O O Si O O O Si Si O Si Si Si O Si O Si O O O O O Hf O O O Hf O Hf O O O O O O O Hf O O O Hf Hf O O O O Hf O O O O O O Hf Hf O Hf O Hf O O Hf O O Hf Hf O O Hf O Hf O Hf O Hf O Hf O O Hf O Hf O O Hf O O O O O O O Hf Hf O O Ag Ag O Ag O O Ag Ag B Ag O B", "tags": "10101100000011110010110100110001001100111010000101011100101101001011011021122222121211221221222121211111111222211122211221121112221212122121121111111111111111", "positions_angstrom": [[1.665, 8.947, 11.193], [6.463, 9.793, 5.028], [6.375, 7.608, 11.97], [7.145, 3.904, 5.408], [8.254, 4.211, 13.875], [9.434, 0.814, 8.836], [5.062, 9.721, 5.866], [4.737, 3.018, 5.952], [2.286, 0.317, 5.945], [1.471, 7.931, 7.214], [6.609, 5.971, 8.301], [3.157, 4.156, 7.682], [0.747, 5.119, 13.411], [8.96, 8.277, 15.157], [1.402, 8.248, 8.81], [8.066, 1.465, 16.544], [5.326, 6.929, 7.926], [5.747, 4.28, 6.143], [3.774, 2.213, 18.672], [3.699, 2.698, 7.141], [1.361, 9.611, 9.742], [2.389, 2.84, 9.754], [3.79, 0.089, 5.309], [8.559, 0.747, 15.194], [8.681, 3.822, 5.976], [6.807, 9.943, 8.295], [10.355, 10.238, 9.63], [8.593, 2.418, 12.397], [4.597, 8.189, 5.756], [6.177, 4.528, 7.694], [0.676, 4.201, 8.32], [4.994, 0.903, 12.185], [8.748, 3.639, 7.596], [8.982, 10.395, 5.088], [10.393, 3.879, 12.774], [6.981, 5.959, 9.86], [1.889, 9.407, 6.657], [8.011, 6.479, 7.58], [9.753, 2.241, 9.532], [7.803, 0.632, 8.851], [2.182, 4.271, 8.988], [4.516, 2.015, 8.36], [7.628, 0.853, 13.888], [9.978, 0.842, 7.305], [9.97, 1.032, 5.689], [5.452, 10.163, 7.405], [8.366, 7.775, 5.266], [-0.275, 8.681, 14.241], [2.732, 6.909, 6.962], [2.488, 0.228, 9.321], [0.962, 0.732, 5.081], [5.418, 9.883, 11.877], [4.216, 1.435, 10.896], [3.401, 1.581, 9.557], [9.45, 2.54, 5.329], [2.49, 1.681, 6.819], [4.238, 7.958, 10.421], [7.912, 9.303, 5.607], [5.627, 8.582, 10.911], [6.483, 9.042, 9.592], [9.066, 6.73, 6.32], [8.565, 6.182, 10.069], [4.341, 6.862, 6.617], [4.889, 5.607, 5.712], [4.841, 2.494, 17.456], [9.337, 5.275, 5.638], [9.756, 3.686, 8.855], [4.038, 0.887, 13.479], [0.046, 7.358, 6.65], [2.473, 5.536, 9.914], [9.265, 4.77, 9.977], [7.828, 9.237, 7.24], [9.192, 9.037, 20.88], [4.02, 3.728, 16.688], [7.139, 5.46, 16.94], [-0.195, 0.288, 20.6], [6.524, 7.287, 21.971], [5.372, 2.037, 22.41], [3.933, 2.035, 20.89], [2.564, 9.029, 22.352], [3.085, 6.696, 16.244], [0.12, 5.538, 22.416], [9.16, 3.943, 16.666], [5.373, 5.541, 22.41], [5.133, 8.74, 15.228], [8.942, 2.175, 18.737], [6.525, 3.788, 21.976], [2.563, 5.532, 22.364], [3.92, 8.877, 18.581], [-0.194, 3.786, 20.603], [9.19, 2.038, 20.882], [2.821, 7.146, 18.249], [2.527, 0.286, 20.405], [5.053, 3.786, 20.594], [2.564, 2.028, 22.369], [9.062, 5.602, 18.848], [9.191, 5.538, 20.879], [1.183, 2.125, 18.564], [0.121, 2.035, 22.42], [2.226, 4.533, 13.915], [3.739, 5.454, 18.787], [1.373, 3.535, 16.514], [5.313, 5.594, 14.527], [3.617, 5.082, 15.277], [5.592, 7.421, 13.825], [-0.075, 5.705, 14.667], [4.771, 9.828, 16.845], [5.054, 7.284, 20.584], [3.936, 5.534, 20.889], [2.53, 7.274, 20.404], [7.812, 2.041, 22.348], [10.149, 7.206, 18.29], [5.044, 1.246, 16.486], [8.397, 9.686, 15.717], [1.273, 7.283, 21.989], [1.271, 3.782, 21.996], [7.78, 3.787, 20.391], [7.791, 7.316, 14.514], [2.612, 7.1, 11.214], [7.78, 0.292, 20.391], [6.521, 0.288, 21.973], [1.223, 8.514, 18.347], [1.62, 0.078, 18.401], [7.812, 9.038, 22.34], [2.318, 3.85, 18.235], [6.503, 9.743, 17.85], [7.836, 4.027, 18.226], [2.528, 3.775, 20.412], [0.122, 9.035, 22.417], [3.937, 9.034, 20.882], [3.678, 7.227, 12.984], [1.273, 0.284, 21.991], [9.067, 8.907, 18.802], [-0.192, 7.288, 20.595], [8.509, 5.407, 15.42], [5.373, 9.037, 22.403], [7.812, 5.541, 22.343], [-0.172, 0.262, 17.512], [7.783, 7.285, 20.388], [2.719, -0.075, 16.8], [1.21, 5.831, 18.242], [5.051, 0.288, 20.588], [8.23, 0.174, 18.185], [-0.176, 2.313, 16.957], [1.095, 6.258, 12.329], [9.394, 7.31, 16.425], [9.796, 8.208, 12.2], [3.041, 9.388, 13.278], [10.051, 1.392, 15.025], [1.293, -0.013, 15.118], [9.252, 7.521, 10.27], [6.203, 2.97, 18.098], [1.532, 7.638, 14.959], [2.717, 2.43, 13.869], [9.087, 3.518, 13.034], [6.723, 7.368, 18.158], [6.307, 1.857, 12.252], [7.504, 1.734, 12.848]]}, "run_times": ["melt and quench of 2 cells with the learned potential PET-MAD, 64 runs (158 atoms): 3,214 to 6,331 s each on 4 vCPUs (AMD EPYC, Intel Xeon).", "r²SCAN relaxation, 126 runs (158 atoms): 135 to 856 s each on 16 vCPUs (AMD EPYC, Intel Xeon).", "HSE06 single point, 4 runs (158 atoms): 378 to 540 s each on 16 vCPUs (AMD EPYC)."]}